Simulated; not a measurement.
{"formula": "LaMgB", "space_group": "Cmcm", "property": "relaxed structure and formation energy", "method": {"name": "r²SCAN", "program": "dft", "known_error": "On alloys and other crystals with few anions or none in our tests, it missed measured formation enthalpies by 0.05 eV per atom and volumes by 1.5% on average. Its competing phases and elements may have used any of our builds. Put on one zero, their energies agreed within 0.13 meV per atom in nine of ten, but about one magnetic run in fifty ended in another state."}, "notes": ["A learned potential took the relaxation's first steps, and DFT finished it. No distortion of lower symmetry was looked for, except any that an order of spins or orbitals brings, so the crystal may be unstable against one.", "The hull is built from a list of measured and predicted phases of these elements, in the same method. Most of those were relaxed by a learned potential and then loosely by DFT, which in a few left the potential's cell as it was.", "The states at the Fermi level are averaged over about 0.1 eV.", "The formation energy is relative to double hcp La, hcp Mg and α-rhombohedral B.", "Our list of phases has no other structure of this formula, so none was compared."], "caution": "Some of these results are doubtful; see the notes after them.", "values": {"formation_energy_eV_per_atom": -0.288, "energy_above_hull_meV_per_atom": 51, "cohesive_energy_eV_per_atom": 4.23, "band_gap_eV": 0.0, "states_at_fermi_level_per_eV_per_atom": 0.55, "unenhanced_sommerfeld_coefficient_mJ_per_K2_per_mol_of_atoms": 1.3, "density_g_per_cm3": 4.41, "volume_Å3_per_atom": 21.85, "magnetic_order": "none", "list_of_orders": [{"order": "another order", "energy_meV_per_magnetic_atom": -10.4}, {"order": "parallel spins", "energy_meV_per_magnetic_atom": -3.5}, {"order": "no moments", "energy_meV_per_magnetic_atom": 0}], "dimensions_of_bonding": 3, "is_polar": false, "nearest_neighbours_Å": {"B–B": 1.67, "La–B": 2.81, "Mg–Mg": 3.06}, "neighbours": {"La": "6 B (2 at 2.81 and 4 at 2.96 Å), 6 La (2 at 3.20, 2 at 3.88 and 2 at 3.92 Å) and 4 Mg at 3.63 Å", "Mg": "6 Mg (4 at 3.06 and 2 at 3.20 Å) and 4 La at 3.63 Å", "B": "2 B at 1.67 Å (147° apart) and 6 La (2 at 2.81 and 4 at 2.96 Å)"}, "lowest_mixture_of_other_formulas": [{"formula": "LaB4", "space_group": "P4/mbm", "share_of_atoms": 0.417, "formation_energy_eV_per_atom": -0.623, "structure_is_from": "the Materials Project"}, {"formula": "LaMg", "space_group": "Pm-3m", "share_of_atoms": 0.333, "formation_energy_eV_per_atom": -0.125, "structure_is_from": "the Materials Project"}, {"formula": "LaMg2", "space_group": "Fd-3m", "share_of_atoms": 0.25, "formation_energy_eV_per_atom": -0.15, "structure_is_from": "the Materials Project"}], "energy_above_that_mixture_meV_per_atom": 51}, "structure": {"cell": {"a": 3.883, "b": 21.083, "c": 3.203}, "sites": [["La", "4c", 0, 0.0849, 0.25], ["Mg", "4c", 0, 0.2911, 0.25], ["B", "4c", 0, 0.4887, 0.25]], "relaxed_in": "r²SCAN", "before_relaxation": {"source": "a calculated one from the Alexandria database", "space_group": "Cmcm", "cell": {"a": 3.844, "b": 21.181, "c": 3.213}, "sites": [["La", "4c", 0, 0.084, 0.25], ["Mg", "4c", 0, 0.2924, 0.25], ["B", "4c", 0, 0.4885, 0.25]]}}, "notes_on_the_results": {"notes": ["This is the lowest state found from eight collinear starts. The list's distances and energies, per La, are from rougher runs with fewer k-points, on the structure relaxed from parallel spins. With the two compared states relaxed and with the full k-points, the lowest of them loses its moments."]}, "run_times": {"relaxation_and_ground_state": ["The learned potential PET-MAD, first guess at the structure, which DFT may not use (6 atoms): 12 s on 4 vCPUs (AMD EPYC).", "r²SCAN single point, 8 runs (6 atoms): from 4 s (240 k-points, light settings) to 13 s (297 k-points, spin-polarised, light settings) on 4 vCPUs, summing to 64 s.", "r²SCAN single point, 4 runs (12 atoms, 120 k-points, spin-polarised, light settings): 5 to 10 s each on 16 vCPUs (AMD EPYC), summing to 32 s.", "r²SCAN relaxation, 6 runs (6 atoms, 280 k-points, spin-polarised): from 11 s (5 steps) to 19 s (2 steps) on 16 vCPUs, summing to 77 s.", "r²SCAN single point with band energies (6 atoms, 320 k-points, bands at 292 k-points): 7 s on 16 vCPUs (AMD EPYC).", "Together these used 36 vCPU-minutes."]}}